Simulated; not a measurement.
{"formula": "Mg4Ag2Ga3", "space_group": "C2/m", "property": "Bader charges", "method": {"name": "r²SCAN, with Bader's analysis of the density", "program": "our DFT code", "known_error": "In our tests on over 100 crystals, our DFT code's and VASP's mean charges of an element differed by 0.01 e in the median, and by about 0.3 e at most, in perchlorates, where our DFT code's match a calculation with all the electrons."}, "notes": ["Sites are numbered by element in the order of the structure's list, and are given only where an element's atoms differ by 0.05 e or more.", "A Bader charge is not an oxidation state: in a salt it's usually smaller, and in an alloy it also counts how the atoms share the space.", "Our own script averages the atoms' charges, and gives any maximum of the density on a bond between two like atoms of a non-metal or metalloid to those atoms.", "Electrons between the atoms, as in an electride, count as an atom's unless the density has a maximum there."], "values": {"mean_charges_e": {"Mg": 1.53, "Ag": -1.33, "Ga": -1.16}, "charges_of_unlike_sites_e": {"Ga1": -1.72, "Ga2": -0.88}, "mean_basin_volumes_Å3": {"Mg": 6.6, "Ag": 28.4, "Ga": 27.0}}, "structure": {"cell": {"a": 9.013, "b": 4.336, "c": 8.651, "beta": 103.7}, "sites": [["Mg", "4i", 0.0255, 0, 0.3301], ["Mg", "4i", 0.3444, 0, 0.104], ["Ag", "4i", 0.3036, 0, 0.7591], ["Ga", "2a", 0, 0, 0], ["Ga", "4i", 0.35, 0, 0.4438]], "relaxed_in": "r²SCAN", "starting_structure": "a calculated one from the Alexandria database"}, "ground_state": {"method": "r²SCAN", "program": "our DFT code", "energy_above_hull_meV_per_atom": 78, "magnetic_order": "none"}, "run_times": {"this_property": ["Our DFT code, r²SCAN single point with Bader charges (9 atoms, 576 k-points): 11 s on 16 vCPUs (AMD EPYC)."]}}